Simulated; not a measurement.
{"formula": "RbAuUTe3", "space_group": "Cmcm", "property": "lattice thermal conductivity", "of": {"temperature_K": 300}, "method": {"name": "the phonons' Boltzmann equation with three-phonon, four-phonon and isotope scattering but none by spins, and wave-like tunnelling between branches, on forces from r²SCAN+rVV10", "program": "The DFT code, phono3py 4.13 and FourPhonon 1.3, with our own scripts for the force constants", "known_error": "Our test against measurement left out runs that failed such a check."}, "notes": ["The crystal is taken as perfectly ordered, and any mixing of its elements on one kind of site, as in a solid solution, would usually lower the conductivity, and greatly if their masses differ widely.", "The forces are those of the antiferromagnetic state that was calculated, at 0 K. Heat that the spins carry is left out, and so is their scattering of phonons. That scattering would lower the lattice's part, above all where the spins are disordered. In our test at 300 K, MnF₂, MnO and MnTe, and NiO and Fe₂O₃ with a U, came out at 0.7 to 1.4 times their measured conductivities, but Cr₂O₃ at 3.4 times.", "An element's sites are numbered in the order in which the structure lists them.", "Wavevectors q are in the reciprocal axes of the conventional cell. After ≡ comes the shortest equivalent one.", "The vibrations are calculated without spin–orbit coupling, which can shift them with such heavy atoms.", "The remaining notes are on the crystal's structure and ground state.", "A partly filled 5f shell has several states in r²SCAN, and a calculation can end in one that is up to 0.1 eV per atom above the lowest, with another gap and another ranking of the magnetic orders.", "The ground state's moments on uranium are the spins alone, without the orbital moments that spin–orbit coupling brings. The real moments on uranium, and their order, may be quite different, or they may vanish.", "Without spin–orbit coupling, a narrow gap in r²SCAN+rVV10 of a compound of Sb, Te, Hg or Tl can be too wide as well as too narrow.", "With spin–orbit coupling a gap in r²SCAN+rVV10 is usually too narrow, so it needn't be nearer the real one than the gap without.", "r²SCAN+rVV10 can choose the wrong magnetic order, or give one to a crystal that really has none."], "caution": "Some of these results are doubtful; see the notes after them.", "structure": {"cell": {"a": 4.383, "b": 16.024, "c": 11.392}, "sites": [["Rb", "4c", 0, 0.2474, 0.25], ["Au", "4c", 0, 0.538, 0.25], ["U", "4a", 0, 0, 0], ["Te", "4c", 0, 0.9299, 0.25], ["Te", "8f", 0, 0.3678, 0.5498]], "relaxed_in": "r²SCAN+rVV10", "starting_structure": "a calculated one from the Materials Project"}, "values": {"conductivity_W_per_m_K": null}, "ground_state": {"method": "r²SCAN+rVV10", "program": "dft", "energy_above_hull_meV_per_atom": 0, "magnetic_order": "antiferromagnetic", "kind_of_order_is_decided_in_this_method": false}, "notes_on_the_results": {"notes": ["The conductivity isn't settled, since the fitted force constants miss the harmonic forces by 5.5%, where the limit is 5%. That is a failure of the fit, which in a magnet or a metal can come of the electrons changing their state as the atoms move.", "The solution itself came to 0.76 W/(m K), as a mean over directions. That and the figures below may be far off, and count as no values. The force constants were fitted to the forces in 56 randomly displaced supercells, with Born charges found by perturbation theory with PBEsol+U, on the crystal as relaxed in that, with a U of 4 eV on uranium.", "By direction, the solution came to 1.04 W/(m K) along a, 0.36 along b and 0.87 along c.", "The heat capacity is 1.22 MJ/(m³ K). In displacements as large as classical thermal motion's, the cubic forces are 26% of the harmonic ones. The strongest bonds set that figure, which says little of a loosely held atom. Over all the modes, most of which carry little heat, the phonons' widths are on average 4.5% of their frequencies. Four-phonon collisions make 12% of the scattering of those that carry the heat.", "Half of the heat is carried by phonons below 21 cm⁻¹, and nine tenths below 69, in a spectrum that reaches 155. Half is carried by free paths of over 18 nm, in modes that hold 0.94% of the heat capacity. Half is carried by phonons that are faster than 1.2 km/s, and half by those that live longer than 14 ps. These medians follow whichever modes still carry the heat, so more scattering can raise them. Those figures are of the mean over directions. In the worst one, half of the heat is carried by modes that hold 0.10% of the heat capacity, and the carriers' velocities have a median component that way of 0.96 km/s, and their lifetimes a median of 36 ps. In the best, those are 0.90%, 0.95 km/s and 12 ps.", "By frequency, in steps of 10 cm⁻¹ from zero, the shares of the heat are 13, 32, 22, 7, 4, 7, 5, 2, 2 and 2%, with 4% above 100. By branch, counted from the lowest at each wavevector, the first 6 carry 21, 24, 23, 1, 2 and 1%, and the other 30 together 27%.", "These are the 8 modes with the largest shares of the heat on this mesh of 750 wavevectors, each with its number of equivalent wavevectors, its frequency, speed and lifetime, and their joint share: branch 3 at q = (1/15, 0, 0), ×2, 14 cm⁻¹, 2.6 km/s, 79 ps, 4.3%; branch 3 at q = (0, 1/5, 0), ×2, 8 cm⁻¹, 2.0 km/s, 180 ps, 3.9%; branch 3 at q = (0, 0, 1/5), ×2, 19 cm⁻¹, 2.8 km/s, 34 ps, 2.6%; branch 3 at q = (0, 1/5, 1/5), ×4, 19 cm⁻¹, 2.7 km/s, 24 ps, 2.6%; branch 2 at q = (1/15, 1/5, 1/5), ×8, 16 cm⁻¹, 1.7 km/s, 32 ps, 2.3%; branch 2 at q = (1/15, 0, 1/5), ×4, 15 cm⁻¹, 1.8 km/s, 48 ps, 2.2%; branch 3 at q = (1/15, 1/5, 0), ×4, 17 cm⁻¹, 2.4 km/s, 30 ps, 2.2%; branch 3 at q = (1/15, 0, 1/5), ×4, 21 cm⁻¹, 2.4 km/s, 20 ps, 1.6%. The modes nearest Γ also stand for the longer waves that the mesh misses, so their shares, and those of the lowest frequencies, depend on the mesh.", "It would be 13% higher without four-phonon scattering, the same with one isotope of each element, and 1% lower by relaxation times, which treat every collision as resisting the flow. Tunnelling between modes gives 12% of it, or 0.09 W/(m K), which is left out of the shares of the heat above. Our own correction for the longest sound waves, which phono3py's mesh samples poorly, gives 11% of the conductivity. In grains of 100 nm, whose walls scatter every phonon, it is 0.59 W/(m K), or 78% as much. That includes 0.09 W/(m K) of tunnelling, which was calculated again with the walls' scattering added to the modes' widths. Of the heat in those grains, tunnelling aside, half is carried below 25 cm⁻¹ and nine tenths below 80, and the lowest three branches carry 58%. With tunnelling, the conductivity within such a grain is 0.82 W/(m K) along a, 0.23 along b and 0.71 along c. Tunnelling isn't calculated again for the mean values without four-phonon scattering and with one isotope of each element, but is held at 0.09 W/(m K).", "By the fitted force constants, the lowest optical mode at Γ is 24 cm⁻¹, moving the atoms mostly along a, with 80% of its kinetic energy on Au and 18% on Te (17% on Te1); and the lowest mode of the waves that double the cell, at the zone-boundary point q = (1, 0, 0) ≡ (0, 1, 0), is 16 cm⁻¹, moving the atoms mostly along c, with 43% of its kinetic energy on Te (23% on Te2 and 20% on Te1), 37% on U and 17% on Au. Under 40 cm⁻¹ the fit can be off by tens of cm⁻¹, and can hide a weak instability. A mode can be low because its atoms are heavy, so these shares needn't show which atom is held most loosely.", "At 300 K its phonons are strongly damped. Heat then also shifts their frequencies, which is left out, and can change the value by a third or more.", "Its stability wasn't tested further by a spectrum from frozen waves.", "The remaining notes are on the crystal's structure and ground state.", "The magnetic order is undecided, since the lowest states are too close to rank with confidence."]}, "run_times": {"this_property": ["Drawing of randomly displaced supercells: 1 s on 4 vCPUs (AMD EPYC).", "r²SCAN+rVV10 single point, 29 runs (spin-polarised): from 5.5 min (72 atoms, 2×2×2 k-mesh) to 75 min (72 atoms, 32 k-points) on 16 vCPUs, summing to 15 h.", "r²SCAN+rVV10 single point, 32 runs (spin-polarised): from 11 min (96 atoms, 12 k-points) to 85 min (120 atoms, 18 k-points) on 32 vCPUs, summing to 18 h.", "r²SCAN+rVV10 single point, with its SCF unconverged, 2 runs (120 atoms, 12 k-points, spin-polarised): 2.9 to 5.2 h each on 32 vCPUs (Intel Xeon).", "r²SCAN+rVV10 single point, out of memory (120 atoms, 12 k-points, spin-polarised): 3 s on 32 vCPUs (AMD EPYC).", "PBEsol+U single point, 4 runs (24 atoms, spin-polarised): from 19 s (8 k-points, light settings) to 5.7 min (12 k-points) on 4 vCPUs (AMD EPYC), summing to 9.0 min.", "PBEsol+U single point, 3 runs (24 atoms, spin-polarised): from 40 s (8 k-points, light settings) to 95 s (64 k-points) on 16 vCPUs (AMD EPYC), summing to 3.5 min.", "PBEsol+U search for the lowest filling of the orbitals, 2 runs (24 atoms, 4 k-points, spin-polarised, light settings): 2.4 to 7.1 min each on 4 vCPUs (AMD EPYC).", "PBEsol+U relaxation (24 atoms, 32 k-points, spin-polarised, 7 steps): 5.0 min on 16 vCPUs (AMD EPYC).", "PBEsol+U single point with band energies, 2 runs (24 atoms, 60 k-points, spin-polarised): 80 s (bands at 65 k-points) and 86 s (bands at 38 k-points) on 16 vCPUs (AMD EPYC).", "PBEsol+U DFPT permittivity and Born charges with their ground state (24 atoms, 60 k-points, spin-polarised): 30 min on 32 vCPUs (AMD EPYC).", "phono3py and FourPhonon, phonon Boltzmann transport with three-phonon scattering and randomly sampled four-phonon processes, after a fit of force constants to given forces (12 atoms, 750 three-phonon q-points): 4.1 min on 16 vCPUs (AMD EPYC).", "Together these used 1099 vCPU-hours."]}}